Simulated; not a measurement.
{"material": "amorphous SiO₂/largely crystalline HfO₂ with an oxide layer of 75% Sn and 25% Y", "family": "dipole layers between amorphous silica and largely crystalline hafnia", "design": {"dopant": "Sn", "codopant": "Y", "share": 25}, "added_cations_1e14_per_cm2": {"Sn": 5.44, "Y": 1.81}, "method": "Learned potentials made this structure. NEP89 quenched the two films, and PET-MAD relaxed them, and then, with every mass set to 25 u, melted the middle of the stack at 5000 K, held it at 3200 K for 4.5 ps, cooled it to 1400 K in 9 ps and then to 100 K, and relaxed it. r²SCAN at 500 eV (PAW, Γ point, dipole correction) then relaxed it for up to 12 steps, towards 0.12 eV/Å. Atoms tagged 0 stayed where the potentials put them, and those tagged 2 moved as one body. The undoped stacks' and crystalline oxides' values were calculated beforehand in the DFT code, with the same PAW files. A threshold shift is the vacuum step of a blank, which is the same stack with a layer of HfO₂, less this stack's.", "check_against_measurements": "This method missed its check: for six elements, differences between mean shifts were 0.32 V off, where 0.25 was allowed and predicting no change gives 0.44. That supports a large change's direction, and not its size. The other quantities are unchecked. No measured shift was compared for Sn. Measured with Y alone, in other stacks: −0.14 V for 0.1 nm of its oxide, and −0.22 V for 0.7 nm (Zheng et al., IEEE Transactions on Electron Devices, 2022).", "limits": "There is no silicon channel, gate metal or fixed charge, and the layer was put at the interface by hand. The potentials have no explicit long-range electrostatics. PET-MAD's energies favour large dipoles more than r²SCAN's do, so it probably exaggerates differences between layers. The slab's free faces can set its gap. The melt's height is fixed by an assumed volume for each oxide, which the added thickness mostly repeats.", "note": "This is one small glass. Its step scatters from glass to glass by 0.6 to 1.2 V, depending on the layer, so only the mean of many is a prediction. A state's shares are as the DFT code divides it among the atoms, and another division would give other shares.", "zero_of_the_shifts": "The blank only adds HfO₂ to HfO₂, which should shift nothing, yet its vacuum step lies 0.26 ± 0.05 V from that of the stack with no layer, for an unknown cause. So the zero of these shifts is unsure by about that much, and those from the blank were mostly more negative than the measured ones. This layer's mean shift is negative from the blank and positive from the stack with no layer, so the calculation doesn't show which way it moves a threshold.", "threshold_shift_of_all_cells_V": {"mean": -0.056, "standard_error": 0.067, "cells": 123, "mean_from_the_stack_with_no_layer": 0.187}, "r2SCAN": {"vacuum_step_hafnia_less_silica_eV": -1.867, "slab_gap_eV": 2.976, "highest_filled_state_shares": {"O": 0.96, "Si": 0.0, "Hf": 0.03, "Y": 0.0, "Sn": 0.01}, "lowest_empty_state_shares": {"O": 0.59, "Si": 0.01, "Hf": 0.07, "Y": 0.01, "Sn": 0.31}, "threshold_shift_V": -0.06, "largest_force_left_eV_per_angstrom": 0.57, "dopants": {"Sn": {"effective_coordination_number": 4.79, "oxygen_bond_angstrom": 2.027, "share_of_its_oxygens_on_Si": 0.22, "share_of_its_oxygens_on_Hf": 0.65}, "Y": {"effective_coordination_number": 4.95, "oxygen_bond_angstrom": 2.254, "share_of_its_oxygens_on_Si": 0.67, "share_of_its_oxygens_on_Hf": 0.11}}, "Si_O_Si_bridges": 43, "oxygens_on_one_Si": 10, "O_O_bonds": 0}, "structure_from_the_learned_potentials": {"cell_angstrom": [10.5, 10.5, 29.0], "elements": "O O O O Si O O Si Si Si O O Si O O O O Si Si O O O O O Si Si O Si O O O O O Si Si Si O Si Si Si Si O O O O O O Si O O O O O O O O O O Si Si Si O O Si O O Si O O O Si O O O O O Hf O O Hf O O O O Hf O O O O O O O Hf O Hf O Hf O O Hf O O Hf Hf Hf Hf O Hf Hf O O Hf O O Hf O O O O O O Hf Hf O Hf O O O O O Hf Hf Hf O O Hf O Hf O O Hf O O O Y Y O O O Sn O O Sn O Sn O O O Sn O O O Sn O O Sn O", "tags": "10110100000110001001000101100101011111111000110110010101111011101001000121111222212212211111221112221112111221121212212121112112121222221221122211111111111111111111111", "positions_angstrom": [[2.768, 7.086, 9.757], [8.428, 9.501, 7.267], [1.097, 2.487, 9.584], [1.296, 7.135, 14.418], [6.46, 1.243, 5.791], [7.635, 7.019, 11.683], [7.334, 5.438, 5.508], [0.918, 10.482, 6.305], [5.293, 10.36, 8.036], [8.407, 6.592, 5.966], [3.147, 2.494, 5.874], [0.334, 6.037, 18.138], [6.71, 8.062, 10.903], [2.041, 4.934, 5.844], [6.105, 4.55, 7.757], [6.341, 0.931, 7.383], [5.061, 10.302, 9.615], [0.314, 2.493, 8.118], [7.405, 8.448, 7.963], [1.809, 9.846, 9.967], [0.814, 1.424, 7.027], [8.409, 8.034, 5.136], [5.873, 8.886, 7.574], [4.597, 5.114, 10.011], [0.693, 5.272, 6.712], [5.124, 10.334, 11.235], [5.425, 1.347, 11.694], [3.574, 0.929, 5.919], [9.287, 2.164, 8.511], [5.335, 2.738, 9.479], [3.861, 0.274, 7.395], [3.71, 9.856, 11.825], [2.281, 0.068, 5.407], [0.537, 9.372, 9.085], [1.173, 8.755, 14.127], [8.896, 8.512, 15.042], [7.145, 3.334, 11.456], [1.206, 6.614, 9.5], [8.947, 1.149, 9.724], [7.978, 6.262, 13.067], [2.137, 10.049, 11.537], [7.872, 6.982, 7.458], [10.147, 10.115, 5.356], [5.003, 0.852, 5.121], [6.342, 9.389, 11.764], [0.191, 7.886, 9.559], [0.218, 3.897, 7.376], [6.327, 2.243, 10.667], [6.62, 5.668, 13.696], [9.927, 5.966, 5.941], [1.153, 6.205, 7.939], [5.245, 7.459, 10.593], [7.592, 0.254, 5.13], [1.385, 8.986, 12.509], [3.555, 4.084, 7.884], [7.379, 1.133, 10.001], [3.474, 6.144, 12.136], [9.082, 5.089, 12.882], [0.73, 2.215, 11.173], [6.264, 4.364, 6.126], [3.98, 6.473, 10.605], [9.75, 10.284, 9.457], [0.814, 5.611, 10.659], [4.898, 4.13, 8.798], [9.63, 1.695, 11.141], [6.743, 2.852, 5.676], [3.355, 4.049, 6.259], [1.68, 1.081, 11.817], [0.94, 9.397, 7.509], [4.732, 4.597, 5.57], [8.635, 9.6, 5.658], [7.499, 8.469, 9.564], [4.56, 9.609, 22.064], [6.0, 9.107, 17.802], [5.914, 3.176, 17.142], [3.07, 9.522, 18.008], [9.64, 4.42, 18.611], [7.329, 0.862, 23.824], [2.031, 9.607, 21.858], [0.789, 2.609, 23.446], [7.328, 7.865, 23.835], [5.858, 7.956, 20.03], [7.328, 4.358, 23.83], [4.885, 4.363, 23.872], [4.603, 2.794, 15.462], [4.885, 7.857, 23.875], [4.564, 2.611, 22.059], [0.598, 0.31, 17.024], [8.382, 7.751, 20.211], [6.026, 0.799, 19.541], [3.208, 4.572, 20.026], [3.186, 7.865, 20.151], [6.034, 2.61, 23.452], [9.807, 9.608, 22.067], [4.462, 4.252, 18.328], [9.296, 4.198, 16.51], [7.037, 2.442, 19.835], [4.887, 0.862, 23.875], [7.28, 6.118, 21.875], [6.032, 9.609, 23.456], [5.408, 6.143, 18.317], [0.685, 8.096, 19.562], [9.654, 0.868, 18.301], [0.783, 6.11, 23.448], [1.921, 2.579, 19.67], [1.965, 9.737, 19.782], [8.488, 0.876, 20.256], [3.446, 7.859, 22.343], [6.028, 6.11, 23.456], [8.414, 4.409, 20.28], [3.3, 2.594, 18.291], [8.693, 7.861, 22.357], [2.867, 6.506, 17.861], [7.278, 9.611, 21.87], [6.922, 6.059, 19.798], [4.563, 6.111, 22.056], [10.141, 4.363, 23.877], [8.447, 2.65, 18.38], [2.082, 7.862, 23.822], [0.707, 4.34, 19.966], [9.809, 6.113, 22.062], [1.738, 6.151, 19.655], [7.111, 9.627, 19.752], [3.101, 0.855, 20.303], [3.449, 4.36, 22.34], [6.65, 2.672, 14.655], [8.743, 7.257, 14.043], [2.035, 2.612, 21.858], [8.251, 6.022, 18.318], [2.082, 4.356, 23.815], [4.486, 7.9, 18.54], [3.45, 0.86, 22.341], [8.696, 4.362, 22.355], [10.142, 0.861, 23.875], [9.811, 2.613, 22.063], [0.787, 9.607, 23.448], [0.665, 0.818, 19.674], [8.699, 0.861, 22.352], [2.082, 0.857, 23.812], [1.284, 4.657, 15.034], [9.507, 7.652, 18.41], [2.033, 6.116, 21.862], [10.14, 7.858, 23.879], [7.284, 2.615, 21.869], [0.811, 5.455, 12.767], [8.661, 2.96, 12.911], [9.546, 2.266, 14.855], [3.782, 4.443, 16.373], [9.318, 7.99, 16.488], [2.535, 0.219, 16.45], [7.439, 9.252, 14.961], [7.912, 0.914, 16.768], [2.467, 6.025, 15.912], [0.555, 3.346, 12.294], [7.824, 2.867, 16.236], [10.176, 9.331, 14.433], [2.337, 9.478, 14.961], [2.433, 2.041, 15.599], [4.693, 5.602, 13.626], [4.056, 6.812, 15.025], [4.205, 3.739, 13.785], [4.655, 0.658, 15.892], [0.585, 2.987, 15.883], [0.511, 2.823, 17.929], [5.93, 4.142, 19.779], [6.407, 10.263, 16.268], [8.732, 9.592, 18.485]]}, "structure_after_r2SCAN": {"cell_angstrom": [10.5, 10.5, 29.0], "elements": "O O O O Si O O Si Si Si O O Si O O O O Si Si O O O O O Si Si O Si O O O O O Si Si Si O Si Si Si Si O O O O O O Si O O O O O O O O O O Si Si Si O O Si O O Si O O O Si O O O O O Hf O O Hf O O O O Hf O O O O O O O Hf O Hf O Hf O O Hf O O Hf Hf Hf Hf O Hf Hf O O Hf O O Hf O O O O O O Hf Hf O Hf O O O O O Hf Hf Hf O O Hf O Hf O O Hf O O O Y Y O O O Sn O O Sn O Sn O O O Sn O O O Sn O O Sn O", "tags": "10110100000110001001000101100101011111111000110110010101111011101001000121111222212212211111221112221112111221121212212121112112121222221221122211111111111111111111111", "positions_angstrom": [[2.821, 7.103, 9.698], [8.428, 9.501, 7.267], [1.12, 2.562, 9.564], [1.294, 7.452, 14.398], [6.46, 1.243, 5.791], [7.49, 6.928, 11.625], [7.334, 5.438, 5.508], [0.918, 10.482, 6.305], [5.293, 10.36, 8.036], [8.407, 6.592, 5.966], [3.147, 2.494, 5.874], [1.007, 6.526, 17.435], [6.713, 8.063, 10.809], [2.041, 4.934, 5.844], [6.105, 4.55, 7.757], [6.341, 0.931, 7.383], [5.122, 10.367, 9.617], [0.314, 2.493, 8.118], [7.405, 8.448, 7.963], [1.887, 9.998, 9.865], [0.814, 1.424, 7.027], [8.409, 8.034, 5.136], [5.873, 8.886, 7.574], [4.581, 5.099, 10.031], [0.693, 5.272, 6.712], [5.206, 10.387, 11.229], [5.561, 1.382, 11.722], [3.574, 0.929, 5.919], [9.287, 2.164, 8.511], [5.344, 2.735, 9.476], [3.861, 0.274, 7.395], [3.766, 9.977, 11.791], [2.281, 0.068, 5.407], [0.59, 9.421, 9.085], [1.327, 9.021, 13.932], [9.079, 8.908, 14.68], [7.234, 3.423, 11.32], [1.263, 6.653, 9.48], [8.996, 1.166, 9.743], [7.997, 6.501, 13.091], [2.219, 10.193, 11.425], [7.872, 6.982, 7.458], [10.147, 10.115, 5.356], [5.003, 0.852, 5.121], [6.337, 9.335, 11.753], [0.282, 7.943, 9.592], [0.218, 3.897, 7.376], [6.388, 2.283, 10.631], [6.706, 6.24, 13.994], [9.927, 5.966, 5.941], [1.153, 6.205, 7.939], [5.296, 7.545, 10.228], [7.592, 0.254, 5.13], [1.457, 9.066, 12.309], [3.555, 4.084, 7.884], [7.434, 1.136, 10.024], [3.691, 6.453, 12.134], [9.008, 5.23, 13.011], [0.783, 2.341, 11.161], [6.264, 4.364, 6.126], [4.066, 6.54, 10.54], [9.798, 10.306, 9.486], [0.879, 5.688, 10.677], [4.898, 4.13, 8.798], [9.701, 1.759, 11.134], [6.743, 2.852, 5.676], [3.355, 4.049, 6.259], [1.76, 1.214, 11.792], [0.94, 9.397, 7.509], [4.732, 4.597, 5.57], [8.635, 9.6, 5.658], [7.608, 8.526, 9.556], [5.048, 10.116, 21.713], [6.458, 9.662, 17.468], [6.316, 3.76, 16.797], [3.471, 9.889, 17.634], [10.13, 4.901, 18.197], [7.817, 1.37, 23.473], [2.52, 10.115, 21.507], [1.277, 3.117, 23.095], [7.817, 8.373, 23.484], [6.364, 8.461, 19.692], [7.817, 4.866, 23.479], [5.374, 4.871, 23.521], [4.912, 3.175, 15.256], [5.374, 8.365, 23.524], [5.053, 3.119, 21.708], [1.019, 0.812, 16.661], [8.89, 8.24, 19.837], [6.477, 1.31, 19.321], [3.705, 5.008, 19.766], [3.7, 8.39, 19.835], [6.522, 3.117, 23.102], [10.296, 10.116, 21.716], [4.884, 4.929, 17.965], [9.694, 4.631, 16.16], [7.473, 2.974, 19.511], [5.375, 1.369, 23.524], [7.768, 6.626, 21.524], [6.521, 10.116, 23.105], [6.069, 6.69, 17.9], [1.206, 8.5, 19.151], [10.101, 1.373, 18.009], [1.272, 6.617, 23.098], [2.459, 3.076, 19.296], [2.461, 10.222, 19.441], [8.964, 1.39, 19.895], [3.934, 8.367, 21.992], [6.517, 6.618, 23.105], [8.914, 4.903, 19.923], [3.817, 3.161, 17.925], [9.181, 8.369, 22.006], [3.54, 6.751, 17.755], [7.767, 10.118, 21.52], [7.473, 6.558, 19.45], [5.051, 6.619, 21.705], [10.63, 4.871, 23.526], [8.933, 3.183, 18.078], [2.57, 8.37, 23.471], [1.187, 4.937, 19.534], [10.297, 6.621, 21.712], [2.272, 6.657, 19.371], [7.585, 10.149, 19.391], [3.587, 1.346, 19.916], [3.937, 4.868, 21.99], [7.018, 2.655, 14.506], [8.951, 7.656, 13.651], [2.524, 3.12, 21.507], [8.862, 6.507, 17.998], [2.571, 4.864, 23.464], [5.024, 8.368, 18.205], [3.939, 1.367, 21.99], [9.185, 4.869, 22.004], [10.63, 1.369, 23.524], [10.3, 3.121, 21.712], [1.276, 10.115, 23.097], [1.162, 1.279, 19.316], [9.188, 1.368, 22.002], [2.57, 1.365, 23.461], [1.648, 4.922, 14.757], [9.996, 8.173, 18.012], [2.521, 6.624, 21.511], [10.628, 8.365, 23.528], [7.773, 3.123, 21.518], [0.716, 5.693, 12.76], [8.694, 3.062, 12.801], [9.833, 2.515, 14.734], [4.106, 4.926, 16.01], [9.395, 8.398, 16.157], [2.923, 0.534, 16.044], [7.699, 9.767, 14.536], [8.22, 1.366, 16.703], [2.45, 6.418, 15.88], [0.574, 3.504, 12.254], [8.207, 3.291, 16.005], [10.393, 9.734, 14.209], [2.556, 9.803, 14.604], [2.832, 2.39, 15.263], [4.772, 6.036, 13.754], [3.982, 7.338, 14.968], [4.762, 4.085, 13.56], [4.958, 1.025, 15.601], [0.979, 3.226, 15.552], [1.004, 3.296, 17.6], [6.396, 4.679, 19.405], [6.79, 10.813, 15.882], [9.302, 10.066, 18.198]]}, "run_times": ["melt and quench of 2 cells with the learned potential PET-MAD, 64 runs (167 atoms): 2,192 to 5,399 s each on 4 vCPUs (AMD EPYC, Intel Xeon).", "r²SCAN relaxation, 127 runs (167 atoms): 117 to 1,279 s each on 16 vCPUs (AMD EPYC, Intel Xeon).", "HSE06 single point, 4 runs (167 atoms): 496 to 995 s each on 16 vCPUs (AMD EPYC, Intel Xeon)."]}